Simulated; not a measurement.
{"formula": "TlCaCo2Cl8", "space_group": "P-1", "property": "core-level binding energy in X-ray photoemission", "of": {"line": "Ca 2p3/2"}, "method": {"name": "HSE06 without the valence electrons' spin–orbit coupling, with a core electron taken out of one atom in a supercell of 48 atoms, and the valence electrons relaxed (ΔSCF)", "program": "dft", "known_error": "In our tests without moments, this calculation in HSE06 missed 25 measured lines of B to Ti by 0.45 eV on average, mostly on the low side."}, "notes": ["The spins were started in the crystal's antiferromagnetic order, but without its U.", "Counted from the valence band's top, an energy tells as much of that top as of the atom's charge, and a spectrum that is counted from the Fermi level would lie higher.", "The energies are the calculation's own, with no measured line to set their scale. In the supercell, the DFT code's search for a lower state of the electrons was off. Satellites, vibrations and surfaces are left out.", "The remaining notes are on the crystal's structure and ground state.", "In our tests on five chlorides and bromides, the gap in r²SCAN with a U was up to 1.5 eV too narrow.", "r²SCAN+U+rVV10 can choose the wrong magnetic order, or give one to a crystal that really has none."], "caution": "The crystal's structure or ground state is in some doubt; see the notes after the results.", "structure": {"cell": {"a": 6.291, "b": 6.373, "c": 9.525, "alpha": 71.59, "beta": 72.47, "gamma": 60.49}, "sites": [["Tl", "1a", 0, 0, 0], ["Ca", "1h", 0.5, 0.5, 0.5], ["Co", "2i", 0.2515, 0.2471, 0.2431], ["Cl", "2i", 0.1031, 0.7901, 0.6809], ["Cl", "2i", 0.2013, 0.5749, 0.3142], ["Cl", "2i", 0.3474, 0.303, 0.9965], ["Cl", "2i", 0.4321, 0.0998, 0.672]], "relaxed_in": "r²SCAN+U+rVV10 (U = 2.3 eV on Co)", "starting_structure": "a calculated one from the Alexandria database"}, "values": {"binding_energy_from_the_valence_band_top_eV": 344.21, "counted_from": "the valence band's top"}, "ground_state": {"method": "r²SCAN+U+rVV10", "program": "dft", "energy_above_hull_meV_per_atom": 129, "magnetic_order": "antiferromagnetic", "kind_of_order_is_decided_in_this_method": false}, "notes_on_the_results": {"notes": ["The same calculation in plain r²SCAN gives 347.47 eV. Part of that difference is the core's own, and alike in all of the element's crystals.", "The hole leaves the supercell charged. The DFT code adds 0.17 eV for its periodic images, with the electrons' permittivity of 7.0 to 25.8 that it gives in PBEsol+U.", "The remaining notes are on the crystal's structure and ground state.", "The crystal's relaxation began in space group R-3 with 12 atoms in the primitive cell, and didn't keep that symmetry.", "The magnetic order is undecided, since the lowest states are too close to rank with confidence."]}, "run_times": {"this_property": ["HSE06 single point (24 atoms, 16 k-points, spin-polarised): 28 min on 16 vCPUs (Intel Xeon).", "PBEsol+U DFPT permittivity and Born charges with their ground state (24 atoms, 72 k-points, 160-point k-mesh for the density and further k-points of its own for the field's response, spin-polarised): 17 min on 32 vCPUs (Intel Xeon).", "pydefect, image-charge correction: 2 s on 4 vCPUs (AMD EPYC).", "HSE06 ΔSCF core-level binding energy from a ground state and a core-hole run (48 atoms, 8 k-points, spin-polarised): 2.2 h on 32 vCPUs (AMD EPYC).", "r²SCAN+U+rVV10 single point (24 atoms, 16 k-points, spin-polarised): 21 s on 16 vCPUs (Intel Xeon).", "r²SCAN single point (24 atoms, 16 k-points, spin-polarised): 31 s on 16 vCPUs (AMD EPYC).", "r²SCAN ΔSCF core-level binding energy from a ground state and a core-hole run (48 atoms, 8 k-points, spin-polarised): 4.5 min on 16 vCPUs (Intel Xeon).", "Together these used 89 vCPU-hours."]}}